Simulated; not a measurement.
{"series": "The residual resistivity of TiN (rock salt) with Al on sites of Ti", "what_changes": "their number", "about": "These values are gathered from the members' own records, and the series may have further members that aren't given here. A pair of members is compared in the methods that have both. The methods disagree on it if two put it in opposite orders, each by more than any stated margin, and it's otherwise too close to tell if one is within that margin. Signs are counted likewise. A percentage is null where the mean size is within the margin. Agreement between methods doesn't show that they're right.", "quantities": [{"quantity": "the residual resistivity, in µΩ·cm", "methods_and_checks": ["The Kubo–Greenwood formula on plane-wave DFT in VASP, with our own extrapolation from an added scattering rate η to none, in three random supercells of about 200 sites, with their atoms at rest after relaxations by a learned potential and then PBEsol. The cells' scatter leaves a value unsure by several per cent or more, in all the methods alike, so close members' order is unsure. We didn't calculate whether a crystal would hold so much disorder. We compared about 680 of our results with about 3 defects for each 100 sites, in PBEsol, with the dilute limit by another method and program, which they needn't match exactly. In hosts with ample carriers, about 530 defects with no spin gave a median of 0.99 times that limit, with four fifths between 0.78 and 1.22 times, and all between 0.3 and 2.5. Another 70 weak scatterers, whose limit is under 5 µΩ·cm, gave 0.8 to 2.3 times, and 34 that were run with spin 0.2 to 1.9. In semimetals and other hosts with few carriers, 46 gave 0.1 to 3.3 times. That leaves out the cases that we call unresolved and ten whose guests lay in another place, and no larger amount was compared. The functionals share these errors, so their spread is no bound on them. This method narrowly passed its lab check on crystals. r²SCAN (or PBEsol, for three with moments) was off by a factor of 1.32 on average, where our limit for passing is 1.35, against the measured residual resistivities of 21 crystals with 2 to 26% of vacancies or solutes. It gave 0.6 to 1.3 times the measured value, but 3.5 times for one nitride whose perfect crystal is unstable. It put in the right order all ten pairs that differ only in amount, and whose measured values differ by over 20%. None had interstitials or exchanged atoms, and none was of NiAl, TiN, Ru, Mo, Rh or Ir."], "members": [{"member": "2.9 for each 100 of all its sites, which is 6% of its Ti sites", "r²SCAN": 12.8, "PBEsol": 12.9, "LDA": 13.1}, {"member": "5.8 for each 100 of all its sites, which is 12% of its Ti sites", "r²SCAN": 26.8, "PBEsol": 26.4, "LDA": 26.5}, {"member": "12.0 for each 100 of all its sites, which is 24% of its Ti sites", "r²SCAN": 68.6, "PBEsol": 64.9, "LDA": 65.1}], "agreement": {"margin": 2.0, "all methods": {"on_each_member's_sign": {"agree": 3, "disagree": 0}, "on_each_pair's_order": {"agree": 3, "disagree": 0}}, "PBEsol against r²SCAN": {"on_each_member's_sign": {"agree": 3, "disagree": 0}, "on_each_pair's_order": {"agree": 3, "disagree": 0}, "mean_difference": -1.33, "mean_absolute_difference_as_percent_of_the_mean_size": 3.9, "mean_absolute_difference_in_changes_between_members_as_percent_of_their_mean_size": 6.8}, "LDA against r²SCAN": {"on_each_member's_sign": {"agree": 3, "disagree": 0}, "on_each_pair's_order": {"agree": 3, "disagree": 0}, "mean_difference": -1.17, "mean_absolute_difference_as_percent_of_the_mean_size": 3.8, "mean_absolute_difference_in_changes_between_members_as_percent_of_their_mean_size": 6.8}}}]}